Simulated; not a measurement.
{"property": "capture of carriers at a defect's level", "host": "silicon", "formula": "Si", "space_group": "Fd-3m", "defect": "Ge on a site of Si next to Pt on a site of Si", "symbol": "Ge_Si–Pt_Si", "level": "(+2/+1)", "series": ["Capture at the levels of Ge_Si–Pt_Si in silicon", "Capture at the (+2/+1) level of Ge_Si in silicon, alone and with a neighbouring defect", "Capture at the (+2/+1) level of Pt_Si in silicon, alone and with a neighbouring defect"], "method": "Every value is calculated by DFT, and not measured, in our plane-wave PAW DFT code. Each is under its method's name: the screened hybrid HSE06; DD-r²SCAN, which is r²SCAN with a share of 1/ε∞ = 0.089 of unscreened exact exchange; the middle-range hybrid HISS; or plain r²SCAN, whose gap is too narrow. The cell has 216 sites, on r²SCAN's lattice, with a shifted 2×2×2 k-mesh and smooth cutoffs centred on 330 eV (HSE06 and HISS) and 570 eV (DD-r²SCAN and r²SCAN). Each charge's start came from a search of many sites, shapes and spins in r²SCAN and HSE06, on an earlier build. HSE06 relaxed those starts. To find two states that a downhill path joins, one charge's structure is then given the other charge and relaxed. Each method relaxed both states at those spins, and followed each along the line through the minima, with closed shells kept unpolarised. Lower electronic states were searched for at both minima's structures, and not at the other points. The points take a looser SCF tolerance than the default, which moved a test's energy by under 0.2 meV. Where the carrier leaves its orbital on the defect, the difference of the two curves is extended as a straight line. Levels have Kumagai and Oba's correction (Phys. Rev. B 89, 195205), and count from that method's own band edges. Cross-sections follow Alkauskas, Yan and Van de Walle (Phys. Rev. B 90, 075202), on each method's anharmonic curves. All take HSE06's electron–phonon coupling with the bands within 26 meV of the edge, uncorrected for the cell's charge, and a point charge's Sommerfeld factor at HSE06's harmonic mean mass. That analysis is by our own code. There is no spin–orbit coupling, dispersion term, vibrational entropy or narrowing of the gap by vibrations.", "lab_check": {"result": "This kind missed most of the marks that were set before it was compared with measurements. Only its levels passed. The figures are HSE06's, mostly for Si, Ge and GaN, and no gate oxide or silicon nitride was checked.", "levels": "Passed in HSE06 and DD-r²SCAN, and missed in the other two. 55 of 57 were found, and missed by 0.13 eV on average (10% of the gap), and by up to 0.67. DD-r²SCAN's missed by 0.13, HISS's by 0.18 and r²SCAN's by 0.28. Differences within a host missed by 0.14 eV, which is 90% of their mean size, though those over 0.2 eV had the right sign in 93% of pairs. The only three in oxides (Ga₂O₃ and ZnO) were all about 0.4 eV too shallow (34 to 71% of their depth). HSE06's gaps of GaN and AlN are 8% too narrow, and the other hybrids' 5 to 16% too wide. Oxides' gaps may be further off.", "relaxation_energies": "Missed. 20 were too large by 0.17 eV on average (53% of the measured mean), as an offset and not a factor, and the other hybrids' were larger still. In GaN about 0.07 eV of that comes from how the measured ones are defined. Changes within a host were good to 28%, and those over 0.1 eV had the right sign in 96% of pairs. Ten phonon energies were 37% too low, largely as they leave out the ions beyond the cell.", "light": "Missed. All 16 energies were too low, by 0.45 eV on average (17%; DD-r²SCAN's missed by 12% and HISS's by 11%) and by up to 1.3 in ZnO, though changes over 0.2 eV within a host all had the right sign. Ten widths in GaN were within 11% on average, but their order was unreliable.", "cross_sections": "Missed badly. 30 of 44 got a value. The 16 that release under three times their relaxation energy were off by a median factor of 10, and by up to 10⁵. The other 14 were off by a median factor of about 6,000, and by up to 10¹⁰ or more, nearly all too low, as were all 7 at attractive centres.", "barriers": "Missed. The cross-sections' own had a value for only 11, which missed by 0.02 eV on average, or as much as their size. Of the 16 classical barriers on the curves, 8 were under 0.1 eV, and the rest were 0.12 to 2.3 eV. So a high barrier or a small cross-section here doesn't show that the real capture is slow."}, "known_error": "A random sample, of 69 levels of 25 defects, was repeated in HSE06 in a cell about twice as large, at one k-point. In gaps over 2 eV the levels moved by 0.3% of the gap on average, the relaxation energies by 1.5% of their mean and the barriers by 5% of theirs. In narrower gaps those were 1.3%, 7% and 27%, the last mostly in a few cases. Cross-sections typically moved under twofold, but at worst by over 10⁵ (in Ge). By the later, fuller set of those repeats, about one in nine distances between the minima, and one in seven Huang–Rhys factors, moved by 10% or more. Searching 26 crossings in all coordinates changed their barriers by about 20% of their mean, and lowered 5 by over 0.1 eV. In a small cell, VASP's HSE06 repeated 172 sums of the two relaxation energies to 0.3% of their mean in the wider gaps, and to 0.5% in the narrower. In one more it ended in another electronic state, and was 55% higher. A barrier that rests on an extended curve is rough. Searching 61 defects again, with three times the random moves, found a lower state at 7 of their 183 stable charges (4%).", "definitions": "Q is the mass-weighted distance along the straight line from the higher charge's minimum (x = 0) to the lower's (x = 1). A charge's relaxation energy is its energy at the other's structure above its own minimum. Its phonon energy is from the cell's curvature along Q about that minimum, and its Huang–Rhys factor counts the phonons in its relaxation. A barrier on the curves is the least classical energy at which the two states meet, with the carrier at its band's edge. Tunnelling or a crossing off the line can make a real activation energy far lower, and a repulsive centre's field adds to it. Marcus's is (released − λ)²/4λ, for the mean relaxation energy λ, where the two are within twofold. A capture is inverted if it releases more than the final charge's relaxation energy. Light's energies are vertical ones, between the level and that band's edge. They're given where they lie in the gap and both charges keep the carrier on the defect, and don't show that it glows. A width is at half height, for a Gaussian. It takes one vibration along the line for all those in the cell, and so is narrower than they would give wherever soft and stiff ones both take part. A cross-section is for direct capture by many phonons alone, into one final structure, and is the coefficient over √(3kT/m), with the density-of-states mass. It leaves out capture through excited or hydrogen-like states, other vibrations, Auger capture and light, so a real one can be far larger. The carrier is taken to be in its band, though many oxides trap holes by themselves. A host's atom between the sites, with an empty site beside it, has sometimes just swung aside by about 1 Å, with its bonds whole. A small v is a vacancy.", "notes_with_values_in_HSE06_unless_they_name_another_method": ["Some of these results are doubtful; see the notes after them."], "band_gap_eV": {"HSE06": 1.14, "DD-r²SCAN": 1.15, "HISS": 1.42, "r²SCAN": 0.77}, "level_above_valence_band_eV": {"HSE06": 0.08, "DD-r²SCAN": 0.08, "HISS": 0.14, "r²SCAN": -0.03}, "distance_between_the_minima_u½Å": {"HSE06": 2.31, "DD-r²SCAN": 2.15, "HISS": 2.37, "r²SCAN": 2.0}, "longest_move_of_an_atom_Å": {"HSE06": 0.11, "DD-r²SCAN": 0.11, "HISS": 0.12, "r²SCAN": 0.1}, "states": [{"charge": 2, "net_spin_μB": 0, "structure_in_HSE06": "One Pt lies on a 4-fold site of Si, with 3 Si at 2.37 Å and 1 Ge at 2.47 Å. One Ge lies on a 4-fold site of Si, with 3 Si at 2.41 Å and 1 Pt at 2.47 Å. Those two atoms are 2.47 Å apart.", "relaxation_energy_eV": {"HSE06": 0.13, "DD-r²SCAN": 0.12, "HISS": 0.16, "r²SCAN": 0.1}, "phonon_energy_meV": {"HSE06": 15, "DD-r²SCAN": 15, "HISS": 16, "r²SCAN": 15}, "Huang_Rhys_factor": {"HSE06": 8.9, "DD-r²SCAN": 7.9, "HISS": 10.0, "r²SCAN": 6.7}}, {"charge": 1, "net_spin_μB": 1, "structure_in_HSE06": "One Pt lies on a 4-fold site of Si, with 3 Si at 2.35 Å and 1 Ge at 2.46 Å. One Ge lies on a 4-fold site of Si, with 3 Si at 2.41 Å and 1 Pt at 2.46 Å. Those two atoms are 2.46 Å apart.", "relaxation_energy_eV": {"HSE06": 0.14, "DD-r²SCAN": 0.1, "HISS": 0.16, "r²SCAN": 0.03}, "phonon_energy_meV": {"HSE06": 15, "DD-r²SCAN": 15, "HISS": 16, "r²SCAN": 15}, "Huang_Rhys_factor": {"HSE06": 9.5, "DD-r²SCAN": 6.4, "HISS": 10.0, "r²SCAN": 2.3}}], "electron_capture": {"reaction": "Ge_Si–Pt_Si(+2) + e⁻ → Ge_Si–Pt_Si(+1)", "centre": "attractive", "energy_released_eV": {"HSE06": 1.06, "DD-r²SCAN": 1.07, "HISS": 1.28, "r²SCAN": 0.8}, "barrier_rests_on_an_extended_curve_in": "HSE06, DD-r²SCAN and HISS", "barrier_on_the_curves_eV": {"HSE06": 1.61, "DD-r²SCAN": 1.81, "HISS": 2.04}, "Marcus's_barrier_eV": {"HSE06": 1.54, "DD-r²SCAN": 2.09, "HISS": 1.95}, "emitted_light_eV": {"HSE06": 0.92, "DD-r²SCAN": 0.97, "HISS": 1.12, "r²SCAN": 0.77}, "its_width_at_0_K_eV": {"HSE06": 0.11, "HISS": 0.12}, "doubts_on_the_cross_section": "In HSE06 the capture releases over three times its relaxation energy, where one vibration gives far too little, and other routes usually take over. An attractive centre often captures much faster through its hydrogen-like states.", "direct_multiphonon_cross_section_at_300_K_cm²": {"HSE06": "under 1e-24", "DD-r²SCAN": "under 1e-24", "HISS": "under 1e-24"}, "in_HSE06": {"coupling_eV_per_u½Å": 0.0034, "coupling_taken_at": "Ge_Si–Pt_Si(+1)", "Sommerfeld_factor_at_300_K": 15.0}}, "hole_capture": {"reaction": "Ge_Si–Pt_Si(+1) + h⁺ → Ge_Si–Pt_Si(+2)", "centre": "repulsive", "energy_released_eV": {"HSE06": 0.08, "DD-r²SCAN": 0.08, "HISS": 0.14, "r²SCAN": -0.03}, "barrier_on_the_curves_eV": {"HSE06": 0.01, "DD-r²SCAN": 0.0, "HISS": 0.0, "r²SCAN": 0.03}, "Marcus's_barrier_eV": {"HSE06": 0.01, "DD-r²SCAN": 0.0, "HISS": 0.0}, "absorbed_light_that_frees_the_carrier_eV": {"HSE06": 0.22, "DD-r²SCAN": 0.18, "HISS": 0.3}, "doubts_on_the_cross_section": "The coupling is that of one of several orbitals of nearly the same energy, so the carrier's own may differ.", "direct_multiphonon_cross_section_at_300_K_cm²": {"HSE06": 2.7e-16, "DD-r²SCAN": 2.8e-16, "HISS": 4.5e-16}, "its_range_among_the_hybrids_in_decades": 0.2, "in_HSE06": {"coupling_eV_per_u½Å": 0.013, "coupling_taken_at": "Ge_Si–Pt_Si(+2)", "Sommerfeld_factor_at_300_K": 0.042, "coefficient_at_300_K_cm³_per_s": 4.1e-09, "cross_section_cm²": {"150 K": 1.3e-16, "450 K": 3.3e-16}, "its_activation_energy_near_300_K_eV": 0.02}}, "agreement_between_methods": {"the_level_lies": {"in the gap's lower half": "HSE06, DD-r²SCAN and HISS", "outside the gap": "r²SCAN"}, "the_lower_barrier_on_the_curves_is": {"the hole's": "HSE06, DD-r²SCAN and HISS"}, "the_electron's_capture_is": {"inverted": "HSE06, DD-r²SCAN, HISS and r²SCAN"}, "the_hole's_capture_is": {"not inverted": "HSE06, DD-r²SCAN, HISS and r²SCAN"}, "range_of_λ_among_the_hybrids_as_percent_of_its_mean": 37}, "atoms_in_HSE06": {"orbital_that_takes_the_carrier": "By Löwdin's projections at x = 0.5 and one k-point, which can make like atoms differ, it has 24% on Si3 (mostly p), 17% on Si1 (mostly p) and 14% on Pt1 (mostly d), and 12% on the half of the atoms that is furthest from the defect.", "bonds_and_near_distances_that_change_most_Å_from_+2_to_+1": ["Si8–Si1 2.371 → 2.328", "Si7–Si3 2.371 → 2.328", "Si10–Si8 2.379 → 2.347", "Si9–Si7 2.379 → 2.347", "Si10–Si12 2.366 → 2.348", "Si9–Si11 2.366 → 2.348"], "columns": "atom | place at x = 0, in Å from the defect's middle | move to x = 1, in Å | moments at x = 0 and 1, in μB", "nearest_atoms": ["Pt1 | -0.71 0.71 0.71 | -0.11 0.00 0.01 | 0.00 0.22", "Ge1 | 0.71 -0.71 -0.71 | -0.04 0.05 0.05 | 0.00 0.02", "Si1 | -2.07 -0.67 2.07 | 0.06 -0.07 0.07 | 0.00 0.14", "Si2 | 0.67 2.07 2.07 | -0.04 -0.05 -0.05 | 0.00 0.03", "Si3 | -2.07 2.07 -0.68 | 0.07 0.07 -0.07 | 0.00 0.13", "Si4 | 2.06 -2.06 0.75 | -0.02 0.01 0.00 | 0.00 0.02", "Si5 | 2.06 0.75 -2.06 | -0.02 0.00 0.01 | 0.00 0.02", "Si6 | -0.75 -2.06 -2.06 | 0.01 0.02 0.02 | 0.00 0.00", "Si7 | -0.66 3.42 -2.03 | 0.00 0.06 -0.07 | 0.00 0.04", "Si8 | -0.66 -2.03 3.42 | -0.01 -0.07 0.06 | 0.00 0.04", "Si9 | -2.06 4.77 -3.39 | 0.00 0.04 -0.04 | 0.00 0.03", "Si10 | -2.06 -3.39 4.77 | 0.00 -0.04 0.04 | 0.00 0.03", "Si11 | -0.69 6.13 -4.75 | 0.00 0.02 -0.03 | 0.00 0.01", "Si12 | -0.69 -4.75 6.13 | 0.00 -0.03 0.02 | 0.00 0.01"]}, "curves_in_HSE06": {"columns": "x | Q in u½Å | the cell's energy in eV above its own minimum, of Ge_Si–Pt_Si(+2) | of Ge_Si–Pt_Si(+1). Brackets mark a point that the curve leaves out, as one charge's electrons are changing their state there or before it, and a dash one that wasn't obtained.", "points": ["-4.18 | -9.66 | 2.564 | –", "-3.03 | -7.01 | 1.388 | –", "-2.00 | -4.62 | 0.605 | –", "-1.00 | -2.31 | 0.149 | (0.229)", "0.00 | 0.00 | 0.000 | 0.141", "0.25 | 0.58 | 0.009 | 0.080", "0.50 | 1.16 | 0.034 | 0.036", "0.75 | 1.73 | 0.076 | 0.009", "1.00 | 2.31 | 0.133 | 0.000", "2.00 | 4.62 | 0.492 | 0.141", "3.06 | 7.07 | (1.056) | 0.601", "4.14 | 9.55 | – | 1.409", "5.22 | 12.07 | – | 2.631"]}, "host_crystal": {"primitive_cell_Å": ["0.0000 2.7221 -2.7221", "-2.7221 -2.7221 0.0000", "0.0000 2.7221 2.7221"], "supercell_matrix": [[-3, -6, -3], [-3, 0, 3], [-3, 0, -3]], "nearest_image_Å": 16.3, "means_over_directions_in_HSE06": {"optical_permittivity": 11.22, "static_permittivity": 11.2}, "masses_of_one_band_and_valley_in_HSE06": {"electron": {"density_of_states": 0.32, "harmonic_mean": 0.26}, "hole": {"density_of_states": 0.57, "harmonic_mean": 0.22}}}, "notes_on_the_results": {"notes_with_values_in_HSE06_unless_they_name_another_method": ["In the search for starts this pair at +1 lay above its separated parts at every Fermi level, so there it isn't bound, and would last only while they can't move.", "In DD-r²SCAN the carrier changes its orbital on the defect between the minima. The curves keep to one orbital, so barriers beyond that change are less sure.", "In r²SCAN the level lies outside the gap, so one of the two charges would give up its carrier to a band.", "In r²SCAN the level stops moving along the line before it reaches the conduction band. An excited state, which an extended curve may follow, or other motions could still take it there, so this doesn't show that electrons are captured slowly."]}, "run_times": ["HSE06 relaxation and search for lower electronic states in our DFT code, 3 runs (216 atoms): 29 to 81 s each on one H100.", "HSE06 in our DFT code: both charges' relaxations, the points of both curves, and the searches for lower electronic states (216 atoms): 433 s on one H100.", "HSE06 relaxation of the perfect supercell, and band edges in the primitive cell, in our DFT code (216 atoms): 14 s on one H100.", "HSE06 electron–phonon couplings with the band edges in our DFT code (216 atoms): 253 s on one H100.", "DD-r²SCAN in our DFT code: both charges' relaxations, the points of both curves, and the searches for lower electronic states (216 atoms): 1,271 s on one H100.", "DD-r²SCAN relaxation of the perfect supercell, and band edges in the primitive cell, in our DFT code (216 atoms): 26 s on one H200.", "HISS in our DFT code: both charges' relaxations, the points of both curves, and the searches for lower electronic states (216 atoms): 449 s on one H100.", "HISS relaxation of the perfect supercell, and band edges in the primitive cell, in our DFT code (216 atoms): 37 s on one H200.", "r²SCAN in our DFT code: both charges' relaxations, the points of both curves, and the searches for lower electronic states (216 atoms): 6,033 s on 32 vCPUs (AMD EPYC 9755).", "r²SCAN relaxation of the perfect supercell, and band edges in the primitive cell, in our DFT code (216 atoms): 57 s on 32 vCPUs (AMD EPYC)."]}